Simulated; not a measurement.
{"series": "Core levels after adsorption of oxidants on Ru(0001), with a full layer of H in fcc hollows", "what_changes": "the oxidant", "about": "These values are gathered from the members' own records, and the series may have further members that aren't given here. A pair of members is compared in the methods that have both. The methods disagree on it if two put it in opposite orders, each by more than any stated margin, and it's otherwise too close to tell if one is within that margin. Signs are counted likewise. A percentage is null where the mean size is within the margin. Agreement between methods doesn't show that they're right.", "quantities": [{"quantity": "O 1s binding energy from the Fermi level, in eV", "methods_and_checks": ["Plane-wave PAW DFT in VASP 6.6.1, as the difference of total energies with and without a core hole, corrected on a surface for the hole's periodic images. Each functional takes the same structure, which r²SCAN+rVV10 in our DFT code relaxed, mostly from a learned potential's proposal. Each element's binding energies are tied to one measured line, so the functionals' agreement on their size shows little, and it's their changes between members that test them. The runs have a frozen core, and on our test molecules r²SCAN's 2p shifts of Al, Si, P and S were on average 6 to 7% larger than all-electron PySCF's, by up to 0.6 eV, and some metals' were off by as large a share or more. A small shift whose initial- and final-state parts nearly cancel can be off by a larger one. A member with unlike atoms of an element gives the sort that its note names. Unless the quantity names an element, that atom can be of another element from one member to the next, as the one that binds comes first. Outside metals each face has its own zero, its vacuum level, so a change of binding energy between faces includes that of their potentials, and spectra wouldn't show it as it stands. Members can differ in their site and coverage, and their own records have the known errors."], "members": [{"member": "O2", "note": "1s of O in O2, bonded to O, and to 2 Ru of the surface", "r²SCAN": 531.26, "RPBE": 531.4, "PBEsol": 531.63}, {"member": "O3", "note": "1s of O in O3, bonded to O, and to Ru of the surface", "r²SCAN": 530.38, "RPBE": 530.44, "PBEsol": 530.64}], "agreement": {"margin": 0.1, "all methods": {"on_each_member's_sign": {"agree": 2, "disagree": 0}, "on_each_pair's_order": {"agree": 1, "disagree": 0}}, "RPBE against r²SCAN": {"on_each_member's_sign": {"agree": 2, "disagree": 0}, "on_each_pair's_order": {"agree": 1, "disagree": 0}, "mean_difference": 0.1, "mean_absolute_difference_as_percent_of_the_mean_size": 0.0, "mean_absolute_difference_in_changes_between_members_as_percent_of_their_mean_size": 9.1}, "PBEsol against r²SCAN": {"on_each_member's_sign": {"agree": 2, "disagree": 0}, "on_each_pair's_order": {"agree": 1, "disagree": 0}, "mean_difference": 0.315, "mean_absolute_difference_as_percent_of_the_mean_size": 0.1, "mean_absolute_difference_in_changes_between_members_as_percent_of_their_mean_size": 12.5}}}, {"quantity": "shift from the substrate's own line, of a surface atom that the species has changed, in eV", "methods_and_checks": ["Plane-wave PAW DFT in VASP 6.6.1, as the difference of total energies with and without a core hole, corrected on a surface for the hole's periodic images. Each functional takes the same structure, which r²SCAN+rVV10 in our DFT code relaxed, mostly from a learned potential's proposal. Each element's binding energies are tied to one measured line, so the functionals' agreement on their size shows little, and it's their changes between members that test them. The runs have a frozen core, and on our test molecules r²SCAN's 2p shifts of Al, Si, P and S were on average 6 to 7% larger than all-electron PySCF's, by up to 0.6 eV, and some metals' were off by as large a share or more. A small shift whose initial- and final-state parts nearly cancel can be off by a larger one. A member with unlike atoms of an element gives the sort that its note names. Unless the quantity names an element, that atom can be of another element from one member to the next, as the one that binds comes first. Outside metals each face has its own zero, its vacuum level, so a change of binding energy between faces includes that of their potentials, and spectra wouldn't show it as it stands. Members can differ in their site and coverage, and their own records have the known errors."], "members": [{"member": "O2", "note": "3d5/2 of surface Ru bonded to 2 H and 9 Ru, and to O of the species", "r²SCAN": -0.02, "RPBE": -0.03, "PBEsol": -0.04}, {"member": "O3", "note": "3d5/2 of surface Ru bonded to 2 H and 9 Ru, and to O of the species", "r²SCAN": -0.15, "RPBE": -0.15, "PBEsol": -0.15}], "agreement": {"margin": 0.1, "all methods": {"on_each_member's_sign": {"agree": 1, "disagree": 0, "too_close_to_tell": 1}, "on_each_pair's_order": {"agree": 1, "disagree": 0}}, "RPBE against r²SCAN": {"on_each_member's_sign": {"agree": 1, "disagree": 0, "too_close_to_tell": 1}, "on_each_pair's_order": {"agree": 1, "disagree": 0}, "mean_difference": -0.005, "mean_absolute_difference_as_percent_of_the_mean_size": null, "mean_absolute_difference_in_changes_between_members_as_percent_of_their_mean_size": 7.7}, "PBEsol against r²SCAN": {"on_each_member's_sign": {"agree": 1, "disagree": 0, "too_close_to_tell": 1}, "on_each_pair's_order": {"agree": 1, "disagree": 0}, "mean_difference": -0.01, "mean_absolute_difference_as_percent_of_the_mean_size": null, "mean_absolute_difference_in_changes_between_members_as_percent_of_their_mean_size": 15.4}}}]}